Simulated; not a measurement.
{"formula": "BaAu2VSe4", "space_group": "I222", "property": "relaxed structure and formation energy", "method": {"name": "r²SCAN+rVV10", "program": "dft"}, "notes": ["A learned potential took the relaxation's first steps, and DFT finished it. No distortion of lower symmetry was looked for, except any that an order of spins or orbitals brings, so the crystal may be unstable against one.", "The values with spin–orbit coupling rest on a further run, with no atom moved and the spins started along c. All the others leave it out.", "The hull is built from a list of measured and predicted phases of these elements, in the same method. Most of those were relaxed by a learned potential and then loosely by DFT, which in a few left the potential's cell as it was.", "In our tests the cohesive energies of 22 transition metals missed by 0.4 eV per atom on average, and a compound carries its elements' errors in proportion.", "The formation energy is relative to bcc Ba, fcc Au, bcc V and trigonal Se.", "Our list of phases has no other structure of this formula, so none was compared.", "r²SCAN+rVV10 can give a metal moments that are too large, or that the real one lacks, and can choose the wrong order."], "caution": "Some of these results are doubtful; see the notes after them.", "values": {"formation_energy_eV_per_atom": -0.867, "energy_above_hull_meV_per_atom": 84, "cohesive_energy_eV_per_atom": 4.07, "band_gap_eV": 0.0, "states_at_fermi_level_per_eV_per_atom": 0.09, "unenhanced_sommerfeld_coefficient_mJ_per_K2_per_mol_of_atoms": 0.22, "density_g_per_cm3": 6.93, "volume_Å3_per_atom": 26.89, "magnetic_order": "antiferromagnetic", "kind_of_order_is_decided_in_this_method": false, "net_moment_μB_per_formula_unit": 0.0, "formation_energy_with_spin_orbit_eV_per_atom": -0.857, "band_gap_with_spin_orbit_eV": 0.0, "states_at_fermi_level_with_spin_orbit_per_eV_per_atom": 0.1, "dimensions_of_bonding": 3, "is_polar": false, "nearest_neighbours_Å": {"V–Se": 2.36, "Au–Se": 2.46, "Ba–Se": 3.36}, "neighbours": {"Ba": "8 Se (4 at 3.36 and 4 at 3.52 Å) [BaSe₈ triangular dodecahedron]", "Au": "4 Se (2 at 2.46 and 2 at 3.13 Å, the nearest two 180° apart) and 1 Au at 2.82 Å [AuSe₄, with angles of 82, 98, 128 and 180°; 2 more Se at 3.74 Å]", "V": "4 Se at 2.36 Å [VSe₄ tetrahedron, angles 106 to 115°]", "Se": "1 V at 2.36 Å, 2 Au at 2.46 and 3.13 Å and 2 Ba at 3.36 and 3.52 Å"}, "shortest_distances_of_other_pairs_Å": {"Au–V": 3.56}, "lowest_mixture_of_other_formulas": [{"formula": "AuSe", "space_group": "C2/m", "share_of_atoms": 0.35, "formation_energy_eV_per_atom": -0.088, "structure_is_from": "the Materials Project"}, {"formula": "V5Se8", "space_group": "C2/m", "share_of_atoms": 0.325, "formation_energy_eV_per_atom": -0.987, "structure_is_from": "the Materials Project"}, {"formula": "BaSe", "space_group": "Fm-3m", "share_of_atoms": 0.25, "formation_energy_eV_per_atom": -2.395, "structure_is_from": "the Materials Project"}, {"formula": "Au", "share_of_atoms": 0.075}], "energy_above_that_mixture_meV_per_atom": 84}, "structure": {"cell": {"a": 6.542, "b": 7.869, "c": 8.358}, "sites": [["Ba", "2a", 0, 0, 0], ["Au", "4j", 0, 0.5, 0.1686], ["V", "2c", 0, 0, 0.5], ["Se", "8k", 0.1929, 0.18, 0.3316]], "relaxed_in": "r²SCAN+rVV10", "before_relaxation": {"source": "a calculated one from the Open Quantum Materials Database", "space_group": "I222", "cell": {"a": 6.599, "b": 7.87, "c": 8.465}, "sites": [["Ba", "2a", 0, 0, 0], ["Au", "4j", 0, 0.5, 0.1695], ["V", "2c", 0, 0, 0.5], ["Se", "8k", 0.1907, 0.1813, 0.333]]}}, "notes_on_the_results": {"notes": ["The states at the Fermi level are averaged over about 0.1 eV. Its bands overlap so little that this average may be what gives it most of them, so they and the Sommerfeld coefficient are only rough.", "Through its 8 Se, Ba shares edges with 8 Au and 2 V, and corners with 8 Ba and 4 V. Through its 4 Se, Au shares edges with 4 Ba, and corners with 4 Au (Au–Se–Au 142°) and 4 V. Through its 4 Se, V shares edges with 2 Ba, and corners with 4 Ba and 8 Au.", "The magnetic order is undecided, since the lowest states are too close to rank with confidence.", "Any gap is under 0.05 eV, as the valence and conduction bands touch or nearly do. They are at most 0.01 eV apart.", "With spin–orbit coupling any gap is at most 0.01 eV.", "Its bands, in r²SCAN+rVV10, touch or overlap only slightly, and that functional can close a real gap."], "on_the_method": {"known_error": "On compounds with a large volume per atom in our tests, it missed measured formation enthalpies by 0.06 eV per atom and volumes by 1.7% on average. Its competing phases and elements may have used any of our builds. Put on one zero, their energies agreed within 0.13 meV per atom in nine of ten, but about one magnetic run in fifty ended in another state."}}, "run_times": {"relaxation_and_ground_state": ["The learned potential PET-OMat, first guess at the structure, which DFT may not use (8 atoms): 10 s on 4 vCPUs (AMD EPYC).", "r²SCAN+rVV10 single point, 4 runs (8 atoms): from 7 s (192 k-points, light settings) to 16 s (192 k-points, spin-polarised, light settings) on 4 vCPUs (AMD EPYC), summing to 49 s.", "r²SCAN+rVV10 single point, 5 runs (spin-polarised): from 24 s (16 atoms, 96 k-points, light settings) to 53 s (16 atoms, 192 k-points) on 16 vCPUs, summing to 2.7 min.", "r²SCAN+rVV10 relaxation (8 atoms, 192 k-points, spin-polarised, 6 steps): 28 s on 16 vCPUs (AMD EPYC).", "r²SCAN+rVV10 single point with band energies, 3 runs (16 atoms, 192 k-points, spin-polarised): from 83 s (bands at 10 k-points) to 2.5 min (bands at 162 k-points) on 16 vCPUs (AMD EPYC), summing to 5.5 min.", "r²SCAN+rVV10 single point with density of states (16 atoms, 48 k-points, 384-point k-mesh for the density of states, spin-polarised): 83 s on 16 vCPUs (AMD EPYC).", "r²SCAN+rVV10+SOC single point with density of states (16 atoms, 48 k-points, 384-point k-mesh for the density of states): 11 min on 16 vCPUs (AMD EPYC).", "r²SCAN+rVV10+SOC single point with band energies (16 atoms, 48 k-points, bands at 10 k-points): 43 s on 16 vCPUs (AMD EPYC).", "Together these used 5.9 vCPU-hours."]}}